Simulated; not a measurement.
{"formula": "Na2DyBiS4", "space_group": "P2/m", "property": "band gap", "method": {"name": "HSE06, without phonons or spin–orbit coupling, but for the values that name the coupling", "program": "Our DFT code (and our DFT code for the ground state's spin–orbit coupling)", "known_error": "In our tests on 56 compounds of Tl, Pb or Bi, HSE06 without spin–orbit coupling missed the measured gap by 0.5 eV on average, and was usually too wide."}, "notes": ["Real 4f levels can lie within the gap, and absorb light below it.", "In our tests on 16 gaps under 4 eV, HSE06 with the coupling was 0.2 eV narrower than measured on average, and it can be 1 eV narrower in an ionic crystal.", "Coordinates of k are in the reciprocal axes of the conventional cell.", "The remaining notes are on the crystal's structure and ground state.", "Dy is calculated as trivalent, with its 4f electrons held in the core, so their moment and levels are left out. Its PAW file is pslibrary's, regenerated with an added f projector that was set by agreement with VASP."], "values": {"band_gap_eV": 2.73, "gap_type": "indirect", "valence_top_at": "zone-boundary point k = (0, 0.5, 0)", "conduction_bottom_at": "zone-boundary point k = (0, 0, 0.5)", "least_direct_gap_eV": 2.89, "least_direct_gap_at": "zone-boundary point k = (0.5, 0, 0)", "band_gap_with_spin_orbit_eV": 2.22, "least_direct_gap_with_spin_orbit_eV": 2.35}, "structure": {"cell": {"a": 6.977, "b": 4.005, "c": 7.05, "beta": 109.12}, "sites": [["Na", "1a", 0, 0, 0], ["Na", "1e", 0.5, 0.5, 0], ["Dy", "1f", 0, 0.5, 0.5], ["Bi", "1g", 0.5, 0, 0.5], ["S", "2m", 0.237, 0, 0.7296], ["S", "2n", 0.2473, 0.5, 0.2647]], "relaxed_in": "r²SCAN", "starting_structure": "a calculated one from the Alexandria database"}, "ground_state": {"method": "r²SCAN", "program": "Our DFT code, and our DFT code for spin–orbit coupling", "energy_above_hull_meV_per_atom": 1, "band_gap_eV": 2.42, "band_gap_with_spin_orbit_eV": 1.92, "magnetic_order_without_4f_moments": "none"}, "notes_on_the_results": {"notes": ["The gap with spin–orbit coupling is HSE06's, less the 0.51 eV that the coupling takes from the gap in r²SCAN on this structure. That is only an estimate. The least direct gap with it is estimated in the same way. HSE06 itself wasn't run with the coupling, which the build that ran it can't add with 4f electrons in the core.", "The remaining notes are on the crystal's structure and ground state.", "The earlier builds can't add it with PAW files that hold 4f electrons in the core. The two runs' gaps are 1.92 eV with the coupling and 2.42 eV without it, and the gap that is given adds that change to the ground state's own."]}, "run_times": {"this_property": ["Our DFT code, HSE06 single point with band energies (8 atoms, 54 k-points, bands at 6 k-points): 77 s on 16 vCPUs (Intel Xeon)."]}}